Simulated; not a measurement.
{"formula": "LiSbF4", "space_group": "P2_13", "property": "surface energy and band edges", "of": {"face": "(1 1 0)", "termination": "F, with Li at 0.25 Å beneath it as cut"}, "method": {"name": "r²SCAN on a slab, with HSE06 for the band edges that are marked so", "program": "dft", "known_error": "In our tests on ten faces, ionisation energies were on average 0.4 eV off in HSE06 and 0.8 in r²SCAN, and up to 1.1 and 1.7 too low (MgO), and seven faces' affinities 0.3 and 0.4 eV off on average, and up to 0.9 and 1.2; the surface energy is untested."}, "notes": ["The band edges are the crystal's own, and leave out the face's states in the gap.", "The cut breaks 9.1 Li–F (1.84 Å) bonds per nm², besides 3.0 Sb–F (2.54 Å) contacts, for the two new faces together.", "The slab is bare and stoichiometric. A learned potential (PET-OMat) chose its cut and starting positions, from which r²SCAN relaxed it, with its middle held. A reconstruction may have been missed.", "The values leave out spin–orbit coupling.", "The remaining notes are on the crystal's structure and ground state.", "The gap of a halide in r²SCAN is typically 25 to 35% too narrow, by our tests."], "caution": "Some of these results are doubtful; see the notes after them.", "structure": {"cell": {"a": 6.845}, "sites": [["Li", "4a", 0.0837, 0.0837, 0.0837], ["Sb", "4a", 0.3999, 0.3999, 0.3999], ["F", "4a", 0.928, 0.928, 0.928], ["F", "12b", 0.039, 0.6252, 0.1806]], "relaxed_in": "r²SCAN", "starting_structure": "a calculated one from the Materials Project", "slab": {"atoms": 120, "thickness_A": 24.2, "surface_cell": {"a": 6.85, "b": 9.68, "gamma": 90.0}}}, "values": {"surface_energy_J_per_m2": 0.38, "ionisation_energy_eV": 8.07, "electron_affinity_eV": 2.27, "ionisation_energy_hse06_eV": 8.73, "electron_affinity_hse06_eV": 2.05, "gap_at_face_eV": 5.36, "filled_surface_states_above_valence_top_eV": 0.31, "empty_surface_states_below_conduction_bottom_eV": 0.13, "tensile_surface_stress_averaged_over_directions_N_per_m": 0.2, "outer_atoms_move_out_from_slab_middle_A": {"F": 0.41}}, "ground_state": {"method": "r²SCAN", "program": "dft", "energy_above_hull_meV_per_atom": 0, "magnetic_order": "none"}, "notes_on_the_results": {"notes": ["Relaxing forms new Li–F bonds of 1.89 Å in place of severed ones.", "It moves Li atoms by up to 1.1 Å, so the values are of a face that has rearranged, and may no longer end as it was cut.", "Another cut of this face gives 0.36 J/m².", "The remaining notes are on the crystal's structure and ground state.", "Learned potentials relaxed some other structures of this formula and put them higher, and DFT didn't calculate them, so one may still be lower."]}, "run_times": {"this_property": ["The learned potential PET-OMat, first guess at the structure, which DFT may not use (24 atoms): 10 s on 4 vCPUs (AMD EPYC).", "The learned potential PET-OMat, screening and relaxations of candidate slabs, 4 runs: from 2.4 min (at most 128 atoms, 1 face) to 9.1 min (at most 128 atoms, 8 faces) on 16 vCPUs, summing to 21 min.", "r²SCAN relaxation in a fixed cell, 10 runs (cell with vacuum): from 38 s (72 atoms, 6 k-points, 10 steps) to 3.5 min (144 atoms, 6 k-points, 9 steps) on 16 vCPUs, summing to 14 min.", "r²SCAN single point, 14 runs (cell with vacuum): from 15 s (72 atoms, 9 k-points) to 97 s (144 atoms, 6 k-points) on 16 vCPUs, summing to 9.3 min.", "r²SCAN single point, 4 runs: from 24 s (24 atoms, 36 k-points) to 34 s (48 atoms, 4 k-points, cell with vacuum) on 4 vCPUs (Intel Xeon), summing to 2.0 min.", "r²SCAN single point with band energies, 5 runs (cell with vacuum): from 55 s (72 atoms, 9 k-points, bands at 16 k-points) to 3.5 min (144 atoms, 6 k-points, bands at 14 k-points) on 16 vCPUs, summing to 10 min.", "r²SCAN single point with band energies (24 atoms, 3×3×3 k-mesh, bands at 1 k-point): 11 s on 4 vCPUs (Intel Xeon).", "HSE06 single point with band energies (24 atoms, 3×3×3 k-mesh, bands at 3 k-points): 43 s on 16 vCPUs (AMD EPYC).", "HSE06 single point, 5 runs (cell with vacuum): from 49 s (48 atoms, 4 k-points) to 1.9 min (96 atoms, 2 k-points) on 16 vCPUs (Intel Xeon), summing to 7.6 min.", "Together these used 17 vCPU-hours.", "These runs were for 5 cuts of its faces together."]}}